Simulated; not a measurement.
{"formula": "Rb2KPb2F7", "space_group": "C2/m", "property": "orbital make-up of the electronic states", "method": {"name": "r²SCAN, with Löwdin's projections of the states", "program": "our DFT code", "known_error": "In our tests on 61 crystals, our DFT code and VASP agreed within 0.05 eV on a centre and 1 point on a share nine times in ten, but another choice of orbitals often changes a share by 10 to 60% of itself, and typically moves a centre by 0.1 eV, or by 0.3 for an early metal's d and 0.7 for a metal's p."}, "notes": ["Our DFT code projects the states on free atoms' orbitals, made orthogonal by Löwdin's method, and our own script averages over energy, so counts and shares are approximate.", "A shell's centre is the mean energy of the middle 80% of its filled states, over all its element's atoms, and its marks are the means around their 10% and 90% points. Its count includes its share of the bonds, so a formally empty shell has one too.", "What a shell has below the lowest energy that is counted, as in the 2s bands of N, O and F, is left out, so its count can be short.", "Energies are from the valence-band top, and states are counted down to −12 eV, or −17 for Rb 4p, K 3p and Pb 6s. A shell may have gaps between its marks, so its centre is a mean and needn't be a level. Weight in a distant band can pull a mark far out, and the centre too.", "The shares of the highest filled and the lowest empty state are means over any states that are degenerate with them. Those within 0.3 eV can differ, since a flatter band nearby can outweigh that state.", "These states are calculated without spin–orbit coupling, which would split Pb 6p and Rb 4p.", "The remaining notes are on the crystal's structure and ground state.", "Without spin–orbit coupling, the gap in r²SCAN of a halide of Tl or Pb is typically about 10% too narrow.", "With spin–orbit coupling a gap in r²SCAN is usually too narrow, so it needn't be nearer the real one than the gap without."], "caution": "Some of these results are doubtful; see the notes after them.", "values": {"filled_shells": {"Rb 4p": {"electrons_per_atom": 6.0, "centre_eV": -9.63, "lower_mark_eV": -9.7, "upper_mark_eV": -9.5}, "K 3p": {"electrons_per_atom": 6.0, "centre_eV": -12.33, "lower_mark_eV": -12.4, "upper_mark_eV": -12.2}, "Pb 6s": {"electrons_per_atom": 1.8, "centre_eV": -4.97, "lower_mark_eV": -7.5, "upper_mark_eV": -0.5}, "Pb 6p": {"electrons_per_atom": 0.8, "centre_eV": -3.61, "lower_mark_eV": -4.9, "upper_mark_eV": -1.5}, "F 2p": {"electrons_per_atom": 5.7, "centre_eV": -2.92, "lower_mark_eV": -4.2, "upper_mark_eV": -2.1}}, "shares_within_0.3_eV_of_the_valence_band_top_percent": {"F 2p": 57, "Pb 6s": 34, "Pb 6p": 7, "the rest": 2}, "shares_within_0.3_eV_of_the_conduction_band_bottom_percent": {"Pb 6p": 23, "F 2p": 7, "Pb 6s": 3, "the rest": 67}, "shares_of_the_highest_filled_state_percent": {"F 2p": 53, "Pb 6s": 36, "Pb 6p": 9, "the rest": 2}, "shares_of_the_lowest_empty_state_percent": {"Pb 6p": 24, "F 2p": 7, "Pb 6s": 2, "the rest": 68}}, "structure": {"cell": {"a": 5.862, "b": 7.266, "c": 12.355, "beta": 102.22}, "sites": [["Rb", "4i", 0.1886, 0, 0.3769], ["K", "2a", 0, 0, 0], ["Pb", "4i", 0.404, 0, 0.8028], ["F", "2b", 0, 0.5, 0], ["F", "4i", 0.2814, 0, 0.6007], ["F", "8j", 0.0918, 0.1857, 0.8146]], "relaxed_in": "r²SCAN", "starting_structure": "a calculated one from the Alexandria database"}, "ground_state": {"method": "r²SCAN", "program": "our DFT code", "energy_above_hull_meV_per_atom": 68, "magnetic_order": "none"}, "notes_on_the_results": {"notes": ["The highest energy at which Rb 4p holds most of the states is −9.42 eV, and the next band begins 1.55 eV above that. The highest energy at which K 3p holds most of the states is −12.22 eV, and the next band begins 2.40 eV above that.", "The rest of the states lies in shells that aren't named, such as most elements' outer s, or in no orbital, as between the atoms. At the conduction-band bottom it is so large that the named shells are a poor description. Most metals' empty p shells aren't projected on, so their neighbours' counts and shares take in part of that weight."]}, "run_times": {"this_property": ["Our DFT code, r²SCAN single point with density of states (12 atoms, 108 k-points, 845-point k-mesh for the density of states): 53 s on 16 vCPUs (Intel Xeon)."]}}